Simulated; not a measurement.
{"formula": "ZrTaOs", "space_group": "Imma", "property": "Bader charges", "method": {"name": "r²SCAN, with Bader's analysis of the density", "program": "our DFT code", "known_error": "In our tests on over 100 crystals, our DFT code's and VASP's mean charges of an element differed by 0.01 e in the median, and by about 0.3 e at most, in perchlorates, where our DFT code's match a calculation with all the electrons."}, "notes": ["A Bader charge is not an oxidation state: in a salt it's usually smaller, and in an alloy it also counts how the atoms share the space.", "Our own script averages the atoms' charges, and gives any maximum of the density on a bond between two like atoms of a non-metal or metalloid to those atoms.", "Electrons between the atoms, as in an electride, count as an atom's unless the density has a maximum there.", "The values leave out spin–orbit coupling."], "values": {"mean_charges_e": {"Zr": 1.52, "Ta": 0.39, "Os": -1.91}, "mean_basin_volumes_Å3": {"Zr": 14.5, "Ta": 17.2, "Os": 23.6}}, "structure": {"cell": {"a": 5.514, "b": 5.548, "c": 7.226}, "sites": [["Zr", "4e", 0, 0.25, 0.6348], ["Ta", "4c", 0.25, 0.25, 0.25], ["Os", "4a", 0, 0, 0]], "relaxed_in": "r²SCAN", "starting_structure": "a calculated one from the Alexandria database"}, "ground_state": {"method": "r²SCAN", "program": "our DFT code", "energy_above_hull_meV_per_atom": 12, "magnetic_order": "none"}, "run_times": {"this_property": ["Our DFT code, r²SCAN single point with Bader charges (6 atoms, 10×10×10 k-mesh): 49 s on 4 vCPUs (Intel Xeon)."]}}